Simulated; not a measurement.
{"formula": "Rb2ZrF6", "space_group": "P-3m1", "property": "the electronic and static permittivities, Born charges and optical vibrations at Γ", "method": {"name": "the dielectric response, starting from the crystal as relaxed in RPBE", "program": "our DFT code", "run_in": "RPBE", "as_run": ["Our DFT code calculated the response to a field and the vibrations at Γ by perturbation theory in RPBE, for the relaxed crystal."], "by_quantity": ["birefringence: RPBE, of the electrons alone, at long wavelengths; in size", "refractive index: RPBE, of the electrons alone, at long wavelengths"], "in_general": "Perturbation theory gives the electronic permittivity and, except in most magnets, the Born charges. Where it can't take the ground state's functional, another stands in. Harmonic vibrations give the ions' part. Against measurements, r²SCAN's electronic permittivity was typically 5% off (HSE06's 2%), at worst 31% high or 66% low, and the top frequency 3%. Across 120 crystals, r²SCAN's static permittivity was typically 4% off below 20, and 21% above. Our DFT code gives the electrons' response and force constants. A repeat uses VASP. Our own scripts take slopes where runs give only forces or Berry phases, impose symmetry and sum rules, find the modes, and apply Gonze and Lee's formulas."}, "notes": ["Our DFT code calculated the response to a field and the vibrations at Γ by perturbation theory in RPBE, for the relaxed crystal."], "caution": "Some of these results are doubtful; see the notes after them.", "structure": {"cell": {"a": 6.451, "c": 5.2}, "sites": [["Rb", "2d", "1/3", "2/3", 0.3172], ["Zr", "1a", 0, 0, 0], ["F", "6i", 0.1522, 0.8478, 0.7821]], "relaxed_in": "RPBE", "starting_structure": "a measured one from the Crystallography Open Database"}, "values": {"electronic_permittivity": 2.01, "static_permittivity": null, "refractive_index": 1.418, "birefringence": 0.014, "lowest_optical_vibration_at_Γ_in_cm⁻¹": -34, "highest_vibration_at_Γ_without_the_longitudinal_shift_in_cm⁻¹": 536, "highest_vibration_at_Γ_with_the_longitudinal_shift_in_cm⁻¹": 536}, "notes_on_the_results": {"notes": ["Electronic permittivity ε∞, with the ions held: 2.02 in the plane of a and b and 1.98 along c, with a mean of 2.01. Well below the gap and above the vibrations, the mean gives a refractive index of 1.418, and the birefringence is 0.014, with the lower index for a field along c.", "Born charges in e, as means over directions: Rb +1.25, Zr +4.15, F −1.11 (principal values −1.83, −0.77 and −0.72).", "The static permittivity is too unsure to count as a result. A vibration at Γ is imaginary, at 34i cm⁻¹, so in RPBE the crystal would distort, unless zero-point motion or heat holds it. The ions' response holds only at a minimum. Moving the atoms along the vibration at 34i cm⁻¹ would lower the space group to P-3. As calculated, the static permittivity would be 13.2 in the plane of a and b and 18.6 along c, with a mean of 15.0.", "Optical vibrations at Γ, without the longitudinal shift, in cm⁻¹: 34i, 37*, 44, 51 (×2), 52* (×2), 63 (×2), 127, 127* (×2), 180*, 210* (×2), 222 (×2), 236, 419 (×2), 449*, 454* (×2), 536. Those marked * are infrared-active. The lowest one's kinetic energy is 100% F, and the highest one's 100% F. With the field that a long polar wave brings, the polar vibrations reach 531 cm⁻¹ at most, so the highest frequency is still the 536 of one that isn't polar."], "on_the_method": {"caveats": ["The static permittivity is too unsure to count as a result. A vibration at Γ is imaginary, at 34i cm⁻¹, so in RPBE the crystal would distort, unless zero-point motion or heat holds it."]}}, "run_times": {"this_calculation": ["Our DFT code, RPBE DFPT Γ-point phonons, permittivity and Born charges with their ground state (9 atoms, 60 k-points): 91 s on 4 vCPUs (Intel Xeon)."]}}